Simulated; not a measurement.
{"formula": "MgSb2F8", "space_group": "C2/m", "property": "lattice thermal conductivity", "of": {"temperature_K": 300}, "method": {"name": "harmonic phonons by finite displacements in r²SCAN+rVV10", "program": "Our DFT code for the forces and phonopy 4.13 for the interpolation, with our own scripts for the force constants and sums", "known_error": "In our tests of r²SCAN, 11 of 136 crystals with a measured structure had an imaginary mode, and in 7 crystals whose lowest mode was at 20i to 73i cm⁻¹, VASP's lay within 9 cm⁻¹ of it."}, "notes": ["Wavevectors q are in the reciprocal axes of the conventional cell.", "The values leave out spin–orbit coupling.", "The remaining notes are on the crystal's structure and ground state.", "The gap of a halide in r²SCAN+rVV10 is typically 25 to 35% too narrow, by our tests."], "values": {"conductivity_W_per_m_K": null}, "structure": {"cell": {"a": 9.532, "b": 7.482, "c": 4.726, "beta": 108.58}, "sites": [["Mg", "2a", 0, 0, 0], ["Sb", "4i", 0.3019, 0, 0.5841], ["F", "4i", 0.1209, 0, 0.7491], ["F", "4i", 0.3842, 0, 0.2379], ["F", "8j", 0.1495, 0.1682, 0.2886]], "relaxed_in": "r²SCAN+rVV10", "starting_structure": "a calculated one from the Alexandria database"}, "ground_state": {"method": "r²SCAN+rVV10", "program": "our DFT code", "energy_above_hull_meV_per_atom": 90, "magnetic_order": "none"}, "notes_on_the_results": {"notes": ["No conductivity was calculated, since the Boltzmann equation needs every phonon to be real.", "There are imaginary modes at 5 of the 6 wavevectors that were calculated. The lowest calculated mode is 38i cm⁻¹ at q = (1/2, 1/2, 1/2). It has 99% of its kinetic energy on F. F moves furthest. So the crystal would distort at 0 K, unless zero-point motion prevents it. Heat can make such a structure stable, which harmonic phonons can't show. The interpolation between the waves goes down to 49i cm⁻¹, which may be its own error."]}, "run_times": {"this_property": ["Our DFT code, r²SCAN+rVV10 single point, 23 runs (11 atoms, 64 k-points): 15 to 31 s each on 4 vCPUs (Intel Xeon), summing to 9.0 min.", "Our DFT code, r²SCAN+rVV10 single point, 69 runs (22 atoms, 32 k-points): 5 to 18 s each on 16 vCPUs, summing to 11 min.", "Our DFT code, r²SCAN DFPT permittivity and Born charges with their ground state (11 atoms, 60 k-points, further k-points of its own for the field's response): 9 s on 16 vCPUs (Intel Xeon).", "phonopy, phonon spectrum and thermal properties from given force constants (11 atoms): 3 s on 4 vCPUs (AMD EPYC).", "phonopy, phonon density of states from given force constants (11 atoms): 2 s on 4 vCPUs (AMD EPYC).", "Together these used 3.6 vCPU-hours."]}}